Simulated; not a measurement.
{"formula": "SrGa2As2", "space_group": "P6_3/mmc", "property": "band gap", "method": {"name": "HSE06, without phonons or spin–orbit coupling, but for the values that name the coupling", "program": "dft", "known_error": "In our tests on 27 semiconductors to which it gave under 1 eV, HSE06 missed the measured gap by 0.2 eV on average."}, "notes": ["The change that spin–orbit coupling makes to the gap is from HSE06 made self-consistent with it."], "structure": {"cell": {"a": 4.048, "c": 17.196}, "sites": [["Sr", "2a", 0, 0, 0], ["Ga", "4f", "1/3", "2/3", 0.1788], ["As", "4f", "1/3", "2/3", 0.6211]], "relaxed_in": "r²SCAN", "starting_structure": "a guess, made by putting other elements into another crystal's structure, and relaxing or resizing it with learned potentials"}, "values": {"band_gap_eV": 0.36, "gap_type": "direct", "valence_top_at": "Γ", "conduction_bottom_at": "Γ", "least_direct_gap_eV": 0.36, "band_gap_with_spin_orbit_eV": 0.34, "least_direct_gap_with_spin_orbit_eV": 0.34}, "ground_state": {"method": "r²SCAN", "program": "dft", "energy_above_hull_meV_per_atom": 13, "band_gap_eV": 0.15, "magnetic_order": "none"}, "notes_on_the_results": {"notes": ["The remaining notes are on the crystal's structure and ground state.", "The crystal lies 13 meV per atom above another structure of this formula, one from the Materials Project in space group P2/m."]}, "run_times": {"this_property": ["HSE06 single point with band energies, 6 runs (10 atoms, bands at 3 k-points): from 22 s (54 k-points) to 40 s (98 k-points) on 16 vCPUs (AMD EPYC), summing to 3.0 min.", "r²SCAN+SOC single point with band energies (10 atoms, 72 k-points, with a search for the band edges over many further k-points): 10 s on 16 vCPUs (AMD EPYC).", "HSE06+SOC single point (10 atoms, 54 k-points): 2.3 min on 16 vCPUs (AMD EPYC).", "HSE06+SOC single point with band energies, 2 runs (10 atoms, 54 k-points, bands at 3 k-points): 2.7 to 2.9 min each on 32 vCPUs (AMD EPYC).", "Together these used 4.4 vCPU-hours."]}}